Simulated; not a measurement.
{"formula": "SrY2S4", "space_group": "Pnma", "property": "point defect", "of": {"defect": "Li on Sr's site"}, "method": {"name": "DD-RSH-CAM supercell at one k-point, with the atoms held where r²SCAN left them after a search in PBEsol, and corrected for its size", "program": "VASP 6.6.1, with our DFT code for the band gap and the permittivities, and pydefect 0.10.1 for the correction", "known_error": "Four deep acceptors' levels were 0.4 to 1.2 eV deeper than measured."}, "notes": ["Charges from +1 to −1 were calculated, in a supercell of 84 atoms whose images lie 12.0 Å apart. There, at one mean-value k-point, away from Γ, VASP relaxed eight defect structures with PBEsol, and then, with r²SCAN, the best at each charge that the defect held. A relaxation stops, often at its first step in the second functional, once it is predicted to gain under 4 meV more in the first or 8 meV in the second, and that gain is counted. One that runs out of steps may have up to 50 meV left. The size correction (after Kumagai and Oba) uses a static permittivity of 14.5 to 17.0 by axis.", "The remaining notes are on the crystal's structure and ground state.", "The gap in r²SCAN is typically 20 to 30% too narrow, by our tests."], "caution": "Some of these results are doubtful; see the notes after them.", "structure": {"cell": {"a": 12.039, "b": 3.992, "c": 14.347}, "sites": [["Sr", "4c", 0.2419, 0.25, 0.162], ["Y", "4c", 0.0666, 0.25, 0.3894], ["Y", "4c", 0.0817, 0.25, 0.8994], ["S", "4c", 0.0866, 0.25, 0.578], ["S", "4c", 0.2933, 0.25, 0.8257], ["S", "4c", 0.3707, 0.25, 0.5275], ["S", "4c", 0.4763, 0.25, 0.2842]], "relaxed_in": "r²SCAN", "starting_structure": "a calculated one from the Materials Project"}, "values": {"host_band_gap_eV": 3.28, "stable_charges": [1, -1], "transition_levels": [{"charges": "+1/-1", "above_valence_band_eV": 0.64, "below_conduction_band_eV": 2.63}]}, "ground_state": {"method": "r²SCAN", "program": "our DFT code", "energy_above_hull_meV_per_atom": 0, "magnetic_order": "none"}, "notes_on_the_results": {"notes": ["VASP then ran DD-RSH-CAM on three of the defect's structures and on the perfect cell, with the atoms held. Those are the states that were stable in r²SCAN or might become so, and the hybrid hasn't tested any other charge. The valence-band top is the perfect cell's highest level, moved by r²SCAN's step from its k-point to the true top, and the gap of 3.3 eV is DD-RSH-CAM's by our DFT code. DD-RSH-CAM's share of exact exchange falls from 100% at short range to 18% at long range, which is the inverse of the crystal's electronic permittivity, and is half way between at 0.4 Å.", "As the Fermi level rises through the gap, the defect's charge goes from +1 to −1. (+1/−1) lies 0.64 eV above the valence-band top and 2.63 eV below the conduction-band bottom. It takes more than one electron at once (negative U), and there the charge 0 lies 0.32 eV higher.", "Counting from the valence-band top, the study from r²SCAN's energies, in HSE06's gap of 2.8 eV, has (+1/−1) at 0.29 eV. That puts (+1/−1) 2.47 eV below HSE06's conduction-band bottom.", "At a charge of −1, it has 3 S at 2.48 to 2.55 Å, where Sr had 8 S at 3.09 to 3.32 Å (of which 5 S are now 3.47 to 4.59 Å away), and lies 1.1 Å off the site. At a charge of +1, it has 5 S at 2.69 to 3.06 Å, where Sr had 8 S at 3.09 to 3.32 Å (of which 3 S are now 3.32 to 3.62 Å away), and lies 0.5 Å off the site, and one S atom has moved 1.3 Å off its site.", "Places off the site weren't searched at a charge of −1, and so small an ion may lie lower at one. This Li has no valence electron left to give once the defect's charge is −1, so at +1 the further holes are on the host's atoms, some of which may have formed a new bond. Only the nearest neighbours are listed, so longer bonds may be left out."]}, "run_times": {"this_property": ["Our DFT code, r²SCAN DFPT permittivity and Born charges with their ground state (28 atoms, 24 k-points, further k-points of its own for the field's response): 78 s on 16 vCPUs (AMD EPYC).", "Our DFT code, RPA@r²SCAN dielectric matrix at one q-point with its ground state (28 atoms, 2 k-points, 2,876 empty bands, 100 eV screening cutoff): 3.5 min on 16 vCPUs (AMD EPYC).", "Our DFT code, DD-RSH-CAM single point (28 atoms, 12 k-points): 2.2 min on 32 vCPUs (AMD EPYC).", "Our DFT code, r²SCAN single point (28 atoms, 12 k-points): 19 s on 4 vCPUs (AMD EPYC).", "Our DFT code, HSE06 single point (28 atoms, 12 k-points): 1.8 min on 32 vCPUs (AMD EPYC).", "Our DFT code, r²SCAN single point with band energies (28 atoms, 32 k-points, bands at 4 k-points): 11 s on 16 vCPUs (AMD EPYC).", "Our DFT code, r²SCAN DFPT Γ-point phonons, permittivity and Born charges with their ground state (28 atoms, 24 k-points, further k-points of its own for the field's response): 2.8 min on 16 vCPUs (AMD EPYC).", "pydefect, finite-size charge corrections, 18 runs: 2 to 5 s each on 4 vCPUs, summing to 52 s.", "Its runs, timed or not, include those on the perfect crystal, and the semilocal search for the defect's structures."]}}